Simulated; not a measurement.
{"formula": "RbMgCrCl6", "space_group": "P312", "property": "band gap", "method": {"name": "HSE06, without phonons or spin–orbit coupling", "program": "dft", "known_error": "In our tests on 44 magnetic insulators of 3d metals, HSE06 missed the measured gap, mostly an edge of absorption, by 0.7 eV on average, and was usually too wide."}, "notes": ["The least direct gap is taken within one spin.", "HSE06's band edges were sought on its k-mesh, at points where the ground state's bands lie at or near their edges, and where its own levels pointed to a narrower gap. So a place that symmetry doesn't fix is usually taken from those bands, and is only rough.", "Excitations within a partly filled d shell can absorb light far below this gap.", "Coordinates of k are in the reciprocal axes of the conventional cell.", "The remaining notes are on the crystal's structure and ground state.", "r²SCAN+U+rVV10 can choose the wrong magnetic order, or give one to a crystal that really has none."], "caution": "The crystal's structure or ground state is in some doubt; see the notes after the results.", "values": {"band_gap_eV": 4.17, "gap_type": "indirect, but nearly direct", "valence_top_at": "near k = (0.33, 0.33, 0.01)", "conduction_bottom_at": "near k = (0.36, 0.29, 0.28)", "least_direct_gap_eV": 4.18, "least_direct_gap_at": "near k = (0.33, 0.33, 0.14)", "sizes_of_the_largest_moments_within_atomic_spheres_μB": {"Cr": 2.77}}, "structure": {"cell": {"a": 6.274, "c": 7.293}, "sites": [["Rb", "1a", 0, 0, 0], ["Mg", "1d", "1/3", "2/3", 0.5], ["Cr", "1f", "2/3", "1/3", 0.5], ["Cl", "6l", 0.3726, 0.0152, 0.3123]], "relaxed_in": "r²SCAN+U+rVV10 (U = 1 eV on Cr)", "starting_structure": "a calculated one from the Alexandria database"}, "ground_state": {"method": "r²SCAN+U+rVV10", "program": "dft", "energy_above_hull_meV_per_atom": 27, "band_gap_eV": 2.94, "magnetic_order": "ferromagnetic", "kind_of_order_is_decided_in_this_method": false}, "notes_on_the_results": {"notes": ["At their nearest, the two edges' k-points lie 0.23 Å⁻¹ apart.", "Both edges belong to the majority spin.", "The remaining notes are on the crystal's structure and ground state.", "The magnetic order is undecided, since the lowest states are too close to rank with confidence."]}, "run_times": {"this_property": ["HSE06 single point with band energies (9 atoms, 48 k-points, bands at 6 k-points, spin-polarised): 27 s on 16 vCPUs (AMD EPYC)."]}}